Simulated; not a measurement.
{"step": "Hf–O + H₂ → Hf–H + H–O", "site": "one of the stack's own Hf–O bonds", "place": "1.8 Å into the amorphous HfO₂ from interface 1, the upper (001) face of Ge under HfO₂", "stack": "HfO₂ on Ge(001)", "series": ["the reactions of one bond (at Hf137–O93, one of the stack's own Hf–O bonds) in a stack of HfO₂ on Ge(001), by the reagent", "the step X–Y + H₂ → X–H + H–Y (X and Y are the bond's own atoms), at the bonds of one interface in a stack of HfO₂ on Ge(001), at interface 1, the upper (001) face of Ge under HfO₂"], "model": "The clean cell has 215 atoms and is 11.4 × 11.4 Å in the plane. It repeats 15 Å of Ge and 13 Å of amorphous HfO₂, with no vacuum. The cell is a periodic stack of 15 Å of Ge(001), at its own r²SCAN lattice in the plane, and 13 Å of amorphous HfO₂, of about 10.0 g/cm³. The channel's two faces have 24 Ge–O and 4 Ge–H bonds, and 2 Ge–Ge between their own atoms. The film has just enough oxygen to close every shell. The learned potentials NEP89 and PET-MAD melted the film and cooled it over about 160 ps, with restraints that kept the faces' chosen bonds, the layers and a small dipole, and kept it from crystallising. It was chosen from several such quenches for a clean gap and a weak field in the channel, in r²SCAN. r²SCAN made and undid 12 defects in it, to let it settle, and relaxed its atoms and its period. A real interface has many local structures, and this is only one model.", "method": "Plane-wave PAW DFT in our DFT code, with waves that fade out about a cutoff of 510 eV and end at 561, the one k-point (¼, ¼, ¼) and 0.01 eV of Gaussian smearing. A model of springs sketched routes for this step, with its possible partners and the sides from which they meet. PET-MAD and another learned potential followed those, and proposed 1 route. The meta-GGA r²SCAN took a single point at each one's top, and relaxed the ends of each, with all atoms free in a fixed lattice. It ran a climbing-image nudged elastic band of five inner images on 1 of them. The values in the screened hybrid HSE06, the double range-separated hybrid HISS, r²SCAN+rVV10 and the GGA RPBE are single points on r²SCAN's structures. The periodic images of each stage's fitted dipole are removed by this study's own model of layered dielectrics. Every functional's start, top and end were solved with a search for lower electronic states. This is one step at one site of one model, and another mechanism can be lower. The energies have no vibrations, tunnelling or temperature.", "known_errors": "Against 10 measured activation energies of H₂'s reaction with dangling bonds and of the H's loss, with zero-point terms, HSE06 was 0.35 eV off on average (16% of their size). That missed our marks, but beat predicting no change between like cases. The others' mean misses were: HISS 0.36 eV (17%), r²SCAN 0.39 eV (18%). At the Si and Ge of a channel, its barriers counted from H₂ in the gas were on average 0.33 eV too low (21%), and its energies to free an H atom 0.48 eV too high (18%). Some of the measured barriers count from H₂ dissolved in the oxide, which could move that first error by 0.1 eV (6%) either way. Those are all in Si, SiGe, SiC or SiO₂, and no other material's, passivant's or step's energy was checked. In 124 cases, VASP's r²SCAN barrier on the same structures differed by 0.01 eV on average (0.9%).", "notes": ["In r²SCAN the program warned that an end may lie above its minimum, which would make the barrier from it too low.", "In r²SCAN the path passes a well of at least 0.67 eV, so it is more than one step, and only one of its tops was climbed.", "The hybrids' values are single points on r²SCAN's path.", "In HSE06, HISS, r²SCAN, r²SCAN+rVV10 and RPBE the top has an electron in the stack's own bands, or on atoms further from the site. Its energy then may depend on this thin cell, so no barrier or reaction energy uses it."], "conventions": "The reaction energy is the end's less the start's. Each is this route's own local minimum, with the reactants or the products side by side, and their lowest form can lie well under it. Atoms keep their numbers in the clean stack, but for added ones and the site's own H, which follow those, and z runs across the layers. Each near atom is given in one periodic image, so a bond may cross the cell's edge. An IAO charge is an atom's charge in our DFT code's intrinsic atomic orbitals.", "bonds_in_r²SCAN": {"broken": ["O93–Hf137", "O117–Hf214", "H216–H217"], "formed": ["O93–H217", "O97–Hf122", "Hf126–H216", "Hf137–H216", "Hf214–H216"]}, "reaction_energy_eV": {"HSE06": 0.98, "HISS": 1.13, "r²SCAN": 1.05, "r²SCAN+rVV10": 1.02, "RPBE": 0.93}, "eV over the neutral site alone and H₂ in the gas": {"start": {"HSE06": 0.33, "HISS": 0.27, "r²SCAN": 0.27, "r²SCAN+rVV10": 0.15, "RPBE": 0.63}, "end": {"HSE06": 1.31, "HISS": 1.4, "r²SCAN": 1.31, "r²SCAN+rVV10": 1.17, "RPBE": 1.55}}, "agreement_of_the_functionals": {"all_give_the_reaction_energy_one_sign": true}, "paths": {"r²SCAN": {"note": "These energies are of the electronic state that the band followed. With the atoms unmoved, the search for lower states lowered the top by 0.37 eV. Only the start, top and end were searched.", "distance_along_it_angstrom": [0.0, 2.73, 4.08, 7.39, 10.57, 12.66, 15.51], "uncorrected_energy_eV": [0.0], "lengths_angstrom": {"O93–Hf137": [2.49, 3.22, 3.2, 3.44, 3.3, 3.34, 3.08], "O93–H217": [3.0, 2.57, 2.29, 1.76, 1.56, 0.97, 1.04], "O97–Hf122": [2.86, 2.37, 2.3, 3.0, 2.89, 2.91, 2.45], "O117–Hf214": [2.25, 2.31, 2.62, 2.37, 2.53, 2.27, 2.99], "Hf126–H216": [3.09, 2.98, 3.09, 4.58, 2.67, 2.35, 2.26], "Hf137–H216": [4.3, 3.07, 2.92, 4.41, 2.51, 2.01, 2.1], "Hf214–H216": [3.3, 2.68, 2.77, 2.73, 3.38, 2.34, 2.17], "H216–H217": [0.75, 2.09, 1.91, 2.04, 1.93, 2.21, 2.34]}}}, "hydrogen's_vibrations_in_r²SCAN": {"moving_atoms_with_all_others_held": ["H216", "H217"], "harmonic_modes_per_cm": {"start": [298, 381, 511, 543, 547, 4271], "top": ["1158i", 506, 538, 995, 1253, 3525], "end": [945, 967, 1035, 1129, 1283, 2391]}, "zero_point_energy_to_add_eV": {"barrier": {"H": 0.017, "D": 0.012}, "reverse_barrier": {"H": -0.058, "D": -0.041}, "reaction_energy": {"H": 0.074, "D": 0.053}}}, "electrons_in_HSE06": {"gap of Ge, eV": 0.67, "start": {"iao_charges": {"H216": 0.06, "H217": -0.06, "O93": -0.8, "Hf137": 1.56}}, "top": {"iao_charges": {"H216": 0.03, "H217": 0.39, "O93": -0.71, "Hf137": 1.46}, "hirshfeld_spins": {"O186": -0.27, "H216": -0.24, "Hf137": -0.11, "Hf214": -0.1}}, "end": {"iao_charges": {"H216": -0.31, "H217": 0.38, "O93": -0.74, "Hf137": 1.48}, "localised orbitals over the valence edge of Ge": [{"eV": -1.45, "spin": "both", "filling": 1.0, "largest_shares": {"H216": 0.29, "O117": 0.08, "O180": 0.06, "O186": 0.06}}]}}, "ends_in_r²SCAN": {"start": [{"atom": "H216", "bonds_angstrom": {"H217": 0.748}}, {"atom": "H217", "bonds_angstrom": {"H216": 0.748}}, {"atom": "O93", "bonds_angstrom": {"Ge82": 1.734, "Hf214": 2.159, "Hf137": 2.488}, "bond_angles_degrees": [96.1, 100.6, 142.6]}, {"atom": "Hf137", "bonds_angstrom": {"O172": 2.053, "O211": 2.073, "O167": 2.093, "O186": 2.093, "O115": 2.108, "O89": 2.378, "O93": 2.488}}], "end": [{"atom": "H216", "bonds_angstrom": {"Hf137": 2.096, "Hf214": 2.167, "Hf126": 2.262}, "bond_angles_degrees": [108.4, 110.2, 131.3]}, {"atom": "H217", "bonds_angstrom": {"O93": 1.035}}, {"atom": "O93", "bonds_angstrom": {"H217": 1.035, "Ge82": 1.798, "Hf214": 2.263}, "bond_angles_degrees": [94.3, 123.8, 141.6]}, {"atom": "Hf137", "bonds_angstrom": {"O167": 2.015, "O172": 2.07, "O211": 2.093, "H216": 2.096, "O115": 2.135, "O186": 2.143, "O89": 2.462}}]}, "near_atoms_in_r²SCAN_angstrom": {"start": {"H217": [1.58, 0.08, -0.95], "O93": [-1.11, 0.37, 0.35], "O117": [1.1, 0.55, 1.78], "H216": [1.08, 0.22, -0.41], "O186": [-0.33, -1.95, 1.55], "Ge82": [-2.0, 0.05, -1.1], "H96": [1.7, -2.16, -0.18], "Hf214": [-0.68, 1.92, 1.79], "Ge74": [-0.45, -1.14, -2.61], "O98": [1.22, 2.7, 0.23], "Ge85": [0.88, -2.72, -1.35], "Hf126": [1.55, -1.39, 2.19], "O89": [-3.15, -1.15, -0.26], "O211": [-2.47, 0.85, 2.33], "Hf137": [-2.23, -1.18, 1.94], "O181": [-1.65, 3.15, 0.59], "Ge77": [2.68, 1.63, -2.69], "Ge69": [1.06, 0.27, -3.97], "O97": [4.04, 0.54, 0.51], "O172": [-2.57, -3.19, 1.76], "O180": [-0.42, 1.28, 4.09], "Hf188": [-0.64, -4.03, 1.78], "O118": [1.1, -1.52, 4.08], "O167": [-1.77, -1.36, 3.97], "Ge86": [4.49, 0.82, -1.19], "Hf194": [-0.22, -0.4, 5.12], "O115": [-4.16, -1.28, 2.79], "Hf122": [5.08, -0.94, 2.73], "Hf166": [-3.66, -1.62, 4.88]}, "top, those over 0.1 Å from the start": {"H217": [0.0, 0.0, 0.0], "O93": [-0.68, 0.68, -0.14], "O117": [1.3, 0.54, 1.53], "H216": [-0.39, -0.38, 2.14], "O186": [-0.21, -1.68, 1.5], "Ge82": [-1.97, 0.05, -1.29], "H96": [1.73, -1.85, -0.3], "Hf214": [-0.49, 1.92, 1.76], "Ge74": [-0.44, -1.19, -2.73], "O98": [1.33, 2.79, 0.29], "Ge85": [0.96, -2.62, -1.39], "Hf126": [1.78, -1.3, 2.26], "O89": [-2.98, -1.04, -0.22], "O211": [-2.39, 0.86, 2.04], "Hf137": [-2.22, -1.2, 2.14], "O181": [-1.48, 3.11, 0.52], "O97": [4.16, 0.59, 0.54], "O172": [-2.36, -3.15, 1.64], "Hf188": [-0.42, -4.01, 1.72], "O167": [-1.78, -1.39, 4.1], "O115": [-4.17, -1.18, 2.87], "Hf122": [5.11, -0.9, 2.84], "Hf166": [-3.8, -1.66, 4.97]}, "end, those over 0.1 Å from the start": {"H217": [0.2, 0.34, 0.2], "O93": [-0.78, 0.66, 0.07], "O117": [1.51, 0.29, 0.99], "H216": [-0.41, -0.09, 2.42], "O186": [-0.4, -2.08, 1.31], "Ge82": [-1.87, 0.01, -1.21], "Hf214": [-0.78, 1.98, 1.9], "Ge74": [-0.35, -1.23, -2.65], "Hf126": [1.39, -1.42, 2.08], "O89": [-2.96, -1.09, -0.23], "O211": [-2.58, 0.87, 2.15], "Hf137": [-2.18, -1.18, 2.1], "O181": [-1.74, 3.17, 0.66], "Ge77": [2.76, 1.54, -2.54], "Ge69": [1.15, 0.25, -3.92], "O97": [4.43, 0.48, 0.69], "O180": [-0.53, 1.38, 4.17], "O167": [-1.83, -1.41, 4.07], "Ge86": [4.67, 0.75, -1.08], "Hf122": [5.02, -0.88, 2.63], "Hf166": [-3.78, -1.59, 4.95]}}, "run_times": ["r²SCAN relaxation in our DFT code (215 atoms): 202 s on 16 vCPUs (AMD EPYC).", "r²SCAN single point with a search for lower states in our DFT code, 4 runs (215 to 217 atoms): 191 to 731 s each on 32 vCPUs (AMD EPYC, Intel Xeon).", "sketches of the reaction's routes from a model of springs: 3 s on 2 vCPUs (AMD EPYC).", "searches for saddles and their ends with a learned potential, and not DFT (217 atoms): 121 s on one shared H100.", "search of the reaction's routes with the learned potential PET-MAD (217 atoms): 809 s on 16 vCPUs (AMD EPYC).", "r²SCAN single point in our DFT code (217 atoms): 161 s on 16 vCPUs (AMD EPYC).", "r²SCAN relaxation of a reaction's end in our DFT code, 2 runs (217 atoms): 203 to 262 s each on 16 vCPUs (AMD EPYC, Intel Xeon).", "r²SCAN elastic band in our DFT code (217 atoms): 9,808 s on 32 vCPUs (Intel Xeon).", "HSE06 single point with a search for lower states in our DFT code, 3 runs (217 atoms): 69 to 102 s each on one H100.", "HSE06 single point with a search for lower states in our DFT code (215 atoms): 63 s on one H200.", "HISS single point with a search for lower states in our DFT code, 4 runs (215 to 217 atoms): 84 to 139 s each on one H100.", "RPBE single point with a search for lower states in our DFT code, 4 runs (215 to 217 atoms): 114 to 939 s each on 32 vCPUs (AMD EPYC, AMD EPYC 9755, Intel Xeon).", "r²SCAN+rVV10 single point with a search for lower states in our DFT code, 4 runs (215 to 217 atoms): 112 to 372 s each on 32 vCPUs (AMD EPYC, Intel Xeon).", "r²SCAN displacements of hydrogen in our DFT code, 3 runs (217 atoms): 751 to 863 s each on 16 vCPUs (AMD EPYC, Intel Xeon)."]}